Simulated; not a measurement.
{"formula": "Sr2Ag2SbP", "space_group": "P-6m2", "property": "lattice thermal conductivity", "of": {"temperature_K": 600}, "method": {"name": "the phonons' Boltzmann equation with three-phonon, four-phonon and isotope scattering but none by electrons, and wave-like tunnelling between branches, on forces from r²SCAN+rVV10", "program": "The DFT code, phono3py 4.13 and FourPhonon 1.3, with our own scripts for the force constants", "known_error": "In our test of r²SCAN near 300 K on 7 crystals with such strongly damped phonons, it was typically a factor of 1.4 from the measured value, and mostly too low. None of those was a metal or a magnet, or held hydrogen."}, "notes": ["Sb and P are ordered here on sites with like surroundings, over which a real sample may mix them at random. The conductivity is the ordered model's. Scattering by disorder is left out, so the disordered alloy's may be several times lower, above all where it mixes unlike masses.", "The conductivity is a mean over directions, for the perfect lattice as it is at 0 K, whether or not that survives to this temperature.", "The force constants were fitted to the forces in 124 randomly displaced supercells, without the long-range forces of Born charges, which need a gap.", "The strongest bonds set the cubic forces' share, which says little of a loosely held atom.", "The carriers' medians are weighted by the heat that each mode carries, and that of the free path needn't be the product of the other two. These medians follow whichever modes still carry the heat, so more scattering can raise them.", "Branches are counted from the lowest at each wavevector.", "The phonons' mesh has 2,025 wavevectors, and a listed mode's share of the heat is that of all its equivalent wavevectors together. The modes nearest Γ also stand for the longer waves that the mesh misses, so their shares, and those of the lowest frequencies, depend on the mesh. The four-phonon rates are sampled at random, so the lifetime and share of a mode that is scattered mostly that way can be far off.", "Tunnelling between branches is in the conductivity, and is left out of the shares of the heat and of the medians.", "An element's sites are numbered in the order in which the structure lists them.", "The heat capacity and the diffusivity too are the vibrations' alone.", "The supercells' electrons are smeared by 0.2 eV, which weakens any anomaly that comes from the Fermi surface.", "Wavevectors q are in the reciprocal axes of the conventional cell.", "The values leave out spin–orbit coupling."], "caution": "Some of these results are doubtful; see the notes after them.", "values": {"conductivity_W_per_m_K": 0.78, "conductivity_by_axis_W_per_m_K": {"a": 0.88, "b": 0.88, "c": 0.6}, "isotopically_pure_conductivity_W_per_m_K": 0.78, "conductivity_in_100_nm_grains_W_per_m_K": 0.66, "conductivity_by_axis_within_one_100_nm_grain_W_per_m_K": {"a": 0.76, "b": 0.76, "c": 0.46}, "frequency_below_which_heat_is_carried_in_100_nm_grains_cm-1": {"50%": 46, "90%": 137}, "percent_of_heat_by_the_lowest_three_branches_in_100_nm_grains": 58, "lattice_thermal_diffusivity_mm2_per_s": 0.49, "isochoric_heat_capacity_MJ_per_m3_K": 1.61, "heat_carriers": {"median_free_path_nm": 7.7, "median_speed_km_per_s": 2.1, "median_lifetime_ps": 3.6, "percent_of_heat_capacity_that_carries_half_the_heat": 0.96}, "frequency_below_which_heat_is_carried_cm-1": {"50%": 37, "90%": 118}, "percent_of_heat_by_frequency_cm-1": {"0 to 20": 19, "20 to 40": 34, "40 to 60": 14, "60 to 80": 15, "80 to 100": 6, "100 to 120": 3, "120 to 140": 2, "140 to 160": 1, "160 to 180": 1, "180 to 200": 2, "over 200": 4}, "percent_of_heat_by_branch": {"1": 18, "2": 22, "3": 25, "4": 4, "5": 5, "6": 6, "7 to 18": 20}, "modes_that_carry_the_most_heat": [{"branch": 3, "at": "q = (1/15, 0, 1/9)", "equivalent_wavevectors": 12, "frequency_cm-1": 29, "speed_km_per_s": 4.2, "lifetime_ps": 10, "percent_of_heat": 6.7}, {"branch": 3, "at": "q = (1/15, 0, 0)", "equivalent_wavevectors": 6, "frequency_cm-1": 26, "speed_km_per_s": 4.5, "lifetime_ps": 13, "percent_of_heat": 6.2}, {"branch": 3, "at": "q = (0, 0, 1/9)", "equivalent_wavevectors": 2, "frequency_cm-1": 14, "speed_km_per_s": 3.2, "lifetime_ps": 77, "percent_of_heat": 4.8}, {"branch": 1, "at": "q = (1/15, 0, 1/9)", "equivalent_wavevectors": 12, "frequency_cm-1": 16, "speed_km_per_s": 2.1, "lifetime_ps": 23, "percent_of_heat": 3.7}, {"branch": 2, "at": "q = (1/15, 0, 0)", "equivalent_wavevectors": 6, "frequency_cm-1": 14, "speed_km_per_s": 2.4, "lifetime_ps": 28, "percent_of_heat": 3.6}, {"branch": 2, "at": "q = (1/15, 0, 1/9)", "equivalent_wavevectors": 12, "frequency_cm-1": 17, "speed_km_per_s": 2.3, "lifetime_ps": 14, "percent_of_heat": 2.8}, {"branch": 1, "at": "q = (1/15, 0, 0)", "equivalent_wavevectors": 6, "frequency_cm-1": 13, "speed_km_per_s": 2.2, "lifetime_ps": 16, "percent_of_heat": 1.8}, {"branch": 1, "at": "q = (1/15, 0, 2/9)", "equivalent_wavevectors": 12, "frequency_cm-1": 22, "speed_km_per_s": 2.0, "lifetime_ps": 14, "percent_of_heat": 1.6}], "heat_capacity_weighted_anharmonic_linewidth_percent_of_frequency": 7.1, "cubic_forces_at_classical_thermal_displacements_percent_of_harmonic": 30, "four_phonon_percent_of_heat_carrying_phonons_scattering": 21, "tunnelling_percent_of_conductivity": 14}, "structure": {"cell": {"a": 4.598, "c": 8.387}, "sites": [["Sr", "2g", 0, 0, 0.2377], ["Ag", "1c", "1/3", "2/3", 0], ["Ag", "1f", "2/3", "1/3", 0.5], ["Sb", "1d", "1/3", "2/3", 0.5], ["P", "1e", "2/3", "1/3", 0]], "relaxed_in": "r²SCAN+rVV10", "starting_structure": "a calculated one from the Open Quantum Materials Database"}, "ground_state": {"method": "r²SCAN+rVV10", "program": "dft", "energy_above_hull_meV_per_atom": 41, "magnetic_order": "none"}, "notes_on_the_results": {"notes": ["In r²SCAN+rVV10 the crystal has no gap, or one of under 0.1 eV. Heat that electrons carry, which is most of a good metal's, is left out, and so is their scattering of phonons. In our test, InAs, InSb and black phosphorus, whose calculated gaps are under 0.1 eV, came within 13% of their measured conductivities. Cu, TiC and θ-TaN came within 15% of the lattice's part in published calculations that have that scattering, but W was 4 times as high. Al was about 2 to 3.5 times as high as published even without it. TiN, HfN, TaC and NbC, which were checked for their high values, were 4 to 9 times as high as published lattice parts.", "The conductivity would be 32% higher without four-phonon scattering, and 1% lower in the relaxation-time approximation.", "Our own correction for the longest sound waves, which phono3py's mesh samples poorly, gives 11% of the conductivity.", "The grains' walls are taken to scatter every phonon. The conductivity in grains includes 0.11 W/(m K) of tunnelling, which was calculated again with the walls' scattering added to the modes' widths. The values by axis within one grain include tunnelling.", "Tunnelling isn't calculated again for the mean values without four-phonon scattering and with one isotope of each element, but is held at 0.11 W/(m K).", "By the fitted force constants, the lowest optical mode at Γ is 43 cm⁻¹, moving the atoms mostly along c, with 59% of its kinetic energy on Ag (59% on Ag2) and 37% on Sb; and the lowest mode of the waves that double the cell, at A, is 38 cm⁻¹, moving the atoms mostly perpendicular to c, with 39% of its kinetic energy on Sb, 37% on Ag (37% on Ag2) and 24% on Sr. Under 40 cm⁻¹ the fit can be off by tens of cm⁻¹, and can hide a weak instability. A mode can be low because its atoms are heavy, so these shares needn't show which atom is held most loosely.", "At 600 K its phonons are strongly damped. Heat then also shifts their frequencies, which is left out, and can change the value by a third or more.", "A separate calculation of its harmonic spectrum, by frozen waves, found no imaginary mode at its own wavevectors.", "The remaining notes are on the crystal's structure and ground state.", "The crystal's relaxation began in space group P3m1 with 6 atoms in the primitive cell, and ended within 0.03 Å of the higher symmetry of space group P-6m2.", "The ground state's bands, in r²SCAN+rVV10, touch or overlap only slightly, and that functional can close a real gap."]}, "run_times": {"this_property": ["Drawing of randomly displaced supercells: 1 s on 4 vCPUs (AMD EPYC).", "r²SCAN+rVV10 single point, 128 runs: from 9 s (18 atoms, 3×3×3 k-mesh) to 52 s (30 atoms, 64 k-points) on 16 vCPUs, summing to 45 min.", "phono3py and FourPhonon, phonon Boltzmann transport with three-phonon scattering and randomly sampled four-phonon processes, after a fit of force constants to given forces (6 atoms, 2,025 three-phonon q-points): 2.4 min on 16 vCPUs (AMD EPYC).", "Together these used 13 vCPU-hours."]}}